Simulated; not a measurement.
{"property": "adsorption energy", "adsorbate": "Ta(NMe2)5", "adsorbate_name": "pentakis(dimethylamido)tantalum", "adsorbate_formula": "C10H30N5Ta", "surface": "TiN(111), with a full layer of O in the places of the next N, and H on one O in three", "series": ["Adsorption of compounds of Ta on TiN(111), with a full layer of O in the places of the next N, and H on one O in three, changing the ligands", "Adsorption of Ta(NMe2)5 on the metals, nitrides and oxides that meet in selective deposition, changing the surface", "Adsorption of Ta(NMe2)5 on TiN(111), changing how the surface is ended"], "definition": "The energy of the slab with one adsorbate, less those of the relaxed clean slab and the free adsorbate, so that a negative one means binding. It has no zero-point, thermal or spin–orbit term.", "method": "Plane-wave PAW DFT, with a dipole correction and Gaussian smearing of 0.2 eV, extrapolated to none. r²SCAN+rVV10 relaxed the slabs at a cutoff of 570 eV with a shifted 2×2 mesh, and their energies are single points with a shifted 3×3 mesh. rev-vdW-DF2 and vdW-DF2 each relaxed the lowest structure and its references again, with no search of its own (so a looser form may be lower in it) and with the slab scaled to its own lattice, at 510 eV (570 for vdW-DF2). The free adsorbate is in a box, at Γ with 0.01 eV of smearing, relaxed from a conformer that the learned potential OrbMol chose. The DFT code's cutoffs are the middle of a smooth edge, and its single points have its search for lower electronic states. The slab's runs have no spin.", "slab": "The slab was cut from the bulk crystal, with 7 atomic layers, of which 4 are Ti. The lowest 3 are held at the bulk's places. A held layer of O covers its back. Its pattern was then repeated in a wider cell. Its cell has 84 Ti, 63 N, 42 O and 7 H, and one adsorbate on one side, which is 0.62 per nm².", "search": "The learned potential PET-MAD with D3 and another learned potential proposed poses from 240 starts and 48 further moves. DFT took a few steps in 10 trials, and went on to relax 5. The search was for the whole molecule, and didn't look for its reactions, whose products may lie much lower. Starts were put in contact, so a barrier may lie between the gas and a structure here.", "known_errors": "This sort of face wasn't checked against measurements. On others r²SCAN+rVV10 mostly bound small adsorbates too strongly, with mean errors of 23% for atoms, radicals and CO on bare metals, 31% for other molecules there and 41% on bare conducting compounds. Against the RPA on its own structures, on Cu, Ru, Mo and TiN, r²SCAN+rVV10 bound molecules more strongly by 0.42 eV on average (44%, in 38 cases), and atoms and radicals by 0.45 eV (12%, in 17). rev-vdW-DF2 did so by 21% and 13%. In 70 random cases, two searches that were at least as thorough as this one differed by over 0.05 eV in five (by up to 1.2 eV, or about 50%), and in a sixth only one of them found a minimum with the molecule whole. So a lower structure is missed in a few per cent or more. In 25 cases, 1.3 to 2 times the area moved the energy by 0.02 eV on average (1%), and 0.19 at most. On ten metallic faces two more held layers moved CO's and O's energies by 0.06 eV on average (2%), and by 0.13 at most.", "notes": ["The full, ordered layer is an idealised ending."], "adsorption_energy_eV": {"r²SCAN+rVV10": -1.0, "rev-vdW-DF2": -0.81, "vdW-DF2": -0.84}, "agreement": "The 3 functionals agree on the sign. They span 0.19 eV, or 19% of r²SCAN+rVV10's value.", "lower_product_from_another_start": {"about": "So in r²SCAN+rVV10 the whole adsorbate is at best metastable. The barrier to this wasn't calculated and may be high, and other products may lie lower.", "binding": "It has become C10H31N5Ta (with H from the slab, with no bond to the surface). Within the slab 1 O–H bond opened.", "energy_from_the_same_zero_eV": {"r²SCAN+rVV10": -1.3, "rev-vdW-DF2": -1.16, "vdW-DF2": -1.25}}, "log10_of_the_desorption_rate_per_s": {"about": "Only an estimate, which takes the binding energy for the barrier. Its prefactor of 1e16 per second is assumed, and could be off by two or three powers of ten. Each 0.1 eV of error in the energy is about another, and r²SCAN+rVV10 mostly binds too strongly, so the true rate is probably higher, and may lie outside the range. A reaction may come first.", "150 °C": {"r²SCAN+rVV10": 4, "range_over_the_functionals": [4, 6]}, "300 °C": {"r²SCAN+rVV10": 7, "range_over_the_functionals": [7, 9]}}, "in_r²SCAN+rVV10": {"geometry": {"about": "A bond here is a distance within 0.4 Å of the sum of two covalent radii, or 0.3 Å with H.", "binding": "No atom of it is within bonding distance of the surface. It accepts 1 hydrogen bond.", "hydrogen_bonds_ang": [{"surface O–H···N": 1.88}], "height_of_its_lowest_C_over_the_outermost_O_ang": 2.66, "its_most_changed_bonds_free_and_adsorbed_ang": {"Ta–N": [[2.027, 2.089], [1.985, 1.974], [2.042, 2.049], [2.042, 2.037]], "C–N": [[1.444, 1.471], [1.448, 1.472], [1.445, 1.452], [1.453, 1.448]], "C–H": [[1.102, 1.092], [1.091, 1.085], [1.088, 1.092], [1.1, 1.104]]}, "largest_move_in_the_slab_but_for_H_ang": {"O": 0.04}, "shortest_distance_to_its_periodic_images_ang": 6.31}, "parts_of_the_energy_eV": {"straining_the_slab": 0.07, "straining_the_adsorbate": 0.37, "between_its_periodic_images_without_the_slab": -0.01, "joining_the_two_in_those_shapes": -1.43}, "rVV10's_term_within_the_whole_eV": -0.82, "bader_charges_e": {"net_on_the_adsorbate's_atoms": 0.08, "at_its_closest_bonds_before_and_after": {"surface H (which had bonds to 1 O)": [0.61, 0.62], "adsorbate N (which had bonds to 2 C and 1 Ta)": [-1.22, -1.23]}}, "dipole_of_the_free_adsorbate_debye": 0.68, "work_function_clean_and_covered_eV": [3.53, 3.09], "d_band_centre_of_the_clean_site_from_the_fermi_level_eV": {"Ti": 0.75}, "other_relaxed_structures": [{"binding": "No atom of it is within bonding distance of the surface, and it has no ordinary hydrogen bond.", "energy_from_the_same_zero_eV": -0.97}], "structure": {"about": "In Å, from the slab's nearest atom, with z along the outward normal.", "cell_ang": [[13.688, 0.0, 0.0], [-6.844, 11.855, 0.0], [0.0, 0.0, 34.0]], "adsorbate": ["Ta 0.28 -1.26 3.06", "C 1.67 -4.02 3.24", "N 0.58 -3.23 2.70", "C -0.16 -4.04 1.76", "H 2.31 -4.43 2.45", "H 2.29 -3.43 3.91", "H 1.27 -4.88 3.81", "H -0.96 -3.46 1.29", "H -0.60 -4.93 2.25", "H 0.52 -4.39 0.97", "C 3.10 -0.13 3.68", "N 2.30 -1.07 2.92", "C 3.13 -1.68 1.90", "H 3.91 -0.65 4.20", "H 2.49 0.39 4.42", "H 3.57 0.63 3.03", "H 2.53 -2.35 1.27", "H 3.96 -2.25 2.35", "H 3.58 -0.93 1.24", "C -2.65 -1.38 1.69", "N -1.73 -1.59 2.78", "C -2.33 -2.50 3.75", "H -2.22 -0.78 0.91", "H -3.57 -0.88 2.04", "H -2.95 -2.34 1.24", "H -3.28 -2.08 4.13", "H -1.68 -2.67 4.60", "H -2.57 -3.47 3.30", "C 1.04 -1.39 6.02", "N 0.21 -0.81 4.98", "C -0.81 0.06 5.53", "H 1.83 -2.01 5.58", "H 0.45 -2.01 6.70", "H 1.52 -0.60 6.62", "H -0.35 0.90 6.07", "H -1.44 0.47 4.74", "H -1.45 -0.48 6.24", "C -1.13 1.31 2.03", "N 0.02 0.42 1.84", "C 1.18 1.29 1.55", "H -1.99 0.79 2.43", "H -0.86 2.12 2.73", "H -1.41 1.79 1.08", "H 0.89 2.05 0.83", "H 1.53 1.80 2.46", "H 2.00 0.72 1.12"], "nearest_atoms_of_the_slab": ["H 0.00 0.00 0.00", "H -0.93 -5.12 -0.10", "H 4.00 -3.40 -0.07", "O 2.04 2.26 -1.17", "H -4.81 -1.71 -0.07", "O 3.00 -0.56 -1.15", "O -0.90 2.81 -1.15", "O -2.86 0.56 -1.15", "O -1.88 -2.28 -1.16", "O -0.92 -5.10 -1.06", "O 1.05 -2.83 -1.14", "O 0.05 -0.01 -1.00", "O 2.02 -5.65 -1.14", "O 3.98 -3.40 -1.03", "O -4.82 -1.70 -1.03", "Ti 0.40 1.74 -2.16", "H -3.84 3.37 -0.07", "Ti -1.62 -0.59 -2.16", "H 1.06 5.07 -0.08", "H 4.96 1.69 -0.07", "O -3.84 -4.52 -1.15", "O 5.94 -1.14 -1.14", "Ti -2.48 2.20 -2.17", "Ti -0.57 -3.32 -2.17", "Ti -3.45 -2.88 -2.17", "Ti 3.25 1.10 -2.17", "O 1.05 5.07 -1.04", "Ti 4.32 -1.62 -2.17"]}}, "as_the_other_functionals_relaxed_it": {"rev-vdW-DF2": {"lattice_longer_by_percent": 0.1, "distance_from_its_H_to_Ti_ang": 3.09}, "vdW-DF2": {"lattice_longer_by_percent": 2.5, "binding": "No atom of it is within bonding distance of the surface, and it has no ordinary hydrogen bond.", "distance_from_its_H_to_Ti_ang": 3.17}}, "orbital_levels_from_the_vacuum_eV": {"about": "An empty level within 1.2 eV of the vacuum is left out.", "r²SCAN+rVV10": {"free_adsorbate": {"highest_filled": -4.47}}}, "runs_below": "They are those on the slab with its adsorbate, and any that ran out of memory. The references' had like inputs, and are left out with their warnings. The first steps were stopped after six on purpose, which the DFT code can call a failure.", "run_times": ["run in the DFT code that needed more memory, 3 runs: 96 to 365 s each on 8 vCPUs (AMD EPYC).", "relaxations with a learned potential, and not DFT (242 atoms): 102 s on one shared H100.", "search for poses with the learned potential PET-MAD-S 1.6.0 and D3 (242 atoms): 5,636 s on 16 vCPUs (AMD EPYC).", "r²SCAN+rVV10 first steps from several poses in the DFT code, 3 runs (242 atoms): 2,181 to 3,967 s each on 16 vCPUs (AMD EPYC, Intel Xeon).", "r²SCAN+rVV10 relaxation, 5 runs (242 atoms): 622 to 3,286 s each on 16 vCPUs (AMD EPYC, Intel Xeon).", "r²SCAN+rVV10 single point, 4 runs (242 atoms): 580 to 1,309 s each on 32 vCPUs (Intel Xeon).", "rev-vdW-DF2 relaxation, 2 runs (242 atoms): 1,287 to 1,371 s each on 16 vCPUs (AMD EPYC, Intel Xeon).", "rev-vdW-DF2 single point, 2 runs (242 atoms): 187 to 199 s each on 32 vCPUs (Intel Xeon).", "vdW-DF2 relaxation, 3 runs (242 atoms): 186 to 6,034 s each on 16 vCPUs (AMD EPYC, Intel Xeon).", "vdW-DF2 single point, 2 runs (242 atoms): 177 to 431 s each on 32 vCPUs (AMD EPYC, Intel Xeon)."]}